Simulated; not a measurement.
{"formula": "Y2Fe2C3", "space_group": "C2/m", "property": "orbital make-up of the electronic states", "method": {"name": "r²SCAN, with Löwdin's projections of the states", "program": "our DFT code", "known_error": "In our tests on 61 crystals, our DFT code and VASP agreed within 0.05 eV on a centre and 1 point on a share nine times in ten, but another choice of orbitals often changes a share by 10 to 60% of itself, and typically moves a centre by 0.1 eV, or by 0.3 for an early metal's d and 0.7 for a metal's p."}, "notes": ["Our DFT code projects the states on free atoms' orbitals, made orthogonal by Löwdin's method, and our own script averages over energy, so counts and shares are approximate.", "A shell's centre is the mean energy of the middle 80% of its filled states, over all its element's atoms, and its marks are the means around their 10% and 90% points. Its count includes its share of the bonds, so a formally empty shell has one too.", "Energies are from the Fermi level, and states are counted down to −12 eV, or −17 for Y 4d and C 2p. A shell may have gaps between its marks, so its centre is a mean and needn't be a level. Weight in a distant band can pull a mark far out, and the centre too.", "Densities of states are of both spins, and are converged to about 5%, except beside narrow peaks and in dips. Those at the Fermi level are averaged over about 0.1 eV, so beside a steep edge they take in its tail.", "The rest of the states lies in shells that aren't named, such as most elements' outer s, or in no orbital, as between the atoms. Most metals' empty p shells aren't projected on, so their neighbours' counts and shares take in part of that weight.", "The d shell of Y is wide enough to take in part of the neighbours' states, so its weight in the filled states and at the Fermi level can be too high.", "The remaining notes are on the crystal's structure and ground state.", "r²SCAN puts the magnetic metals Cr, Fe and Co too low in energy beside many of their compounds, so one that has been made can seem unstable, most of all where that element is among its competing phases.", "A non-collinear magnetic order, of which none was calculated, may be lower.", "r²SCAN can give a metal moments that are too large, or that the real one lacks, and can choose the wrong order."], "caution": "The crystal's structure or ground state is in some doubt; see the notes after the results.", "values": {"filled_shells": {"Y 4d": {"electrons_per_atom": 2.0, "centre_eV": null, "lower_mark_eV": null, "upper_mark_eV": -0.5}, "Fe 3d": {"electrons_per_atom": 6.6, "centre_eV": -3.01, "lower_mark_eV": -5.5, "upper_mark_eV": -0.8}, "C 2p": {"electrons_per_atom": 3.3, "centre_eV": -3.73, "lower_mark_eV": -5.4, "upper_mark_eV": -1.4}}, "states_at_the_fermi_level_per_eV_per_atom": 0.4, "mean_states_per_eV_per_atom_in_ranges_from_the_fermi_level": {"−1.5 to 0 eV": 0.56, "−0.3 to 0 eV": 0.47, "0 to 0.3 eV": 0.31, "0 to 1.5 eV": 0.47}, "shares_at_the_fermi_level_percent": {"Fe 3d": 45, "Y 4d": 29, "C 2p": 19, "the rest": 6}, "states_at_the_fermi_level_per_eV_per_atom_of_its_element": {"Y 4d": 0.4, "Fe 3d": 0.63, "C 2p": 0.18}}, "structure": {"cell": {"a": 10.184, "b": 3.45, "c": 5.452, "beta": 105.65}, "sites": [["Y", "4i", 0.3918, 0, 0.6898], ["Fe", "4i", 0.1562, 0, 0.891], ["C", "2a", 0, 0, 0], ["C", "4i", 0.292, 0, 0.2257]], "relaxed_in": "r²SCAN", "starting_structure": "a calculated one, made by putting other elements into a structure from the Materials Project or the Crystallography Open Database and relaxing it with the learned potential PET-OMat"}, "ground_state": {"method": "r²SCAN", "program": "our DFT code", "energy_above_hull_meV_per_atom": 103, "magnetic_order": "antiferromagnetic"}, "notes_on_the_results": {"notes": ["Part of Y 4d lies far down, among the s bands, which pull its lower mark down to −10.1 eV, and can pull its centre too, which comes out at −3.29 eV, so neither is given as a value.", "Within 1.5 eV of the Fermi level the density of states, per eV and atom and averaged over about 0.1 eV, is highest (0.79) at the lower end of that range. Within 1.5 eV of the Fermi level it is lowest (0.29) at +0.15 eV.", "The remaining notes are on the crystal's structure and ground state.", "In its magnetic order, a distortion shifts atoms by up to 0.02 Å, which is averaged out in the structure that is given."]}, "run_times": {"this_property": ["Our DFT code, r²SCAN single point with density of states (28 atoms, 140 k-points, 910-point k-mesh for the density of states, spin-polarised): 7.7 min on 16 vCPUs (AMD EPYC)."]}}